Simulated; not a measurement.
{"formula": "TlLaI", "space_group": "R-3m", "property": "spin–orbit splittings at the band edges", "method": {"name": "r²SCAN with spin–orbit coupling", "program": "dft", "known_error": "In our tests on 11 semiconductors with no atom heavier than tellurium, r²SCAN's split-off energies were typically 5% under the measured ones (in Carrier and Wei, arXiv:cond-mat/0403409), while its gaps are usually too narrow, and its spin splittings have had only one test against measurement (Sakano et al., arXiv:1205.3005)."}, "notes": ["The bands, and so the gap, were made self-consistent with spin–orbit coupling, with no atom moved.", "The crystal has an inversion, which with time reversal keeps every level twofold, so no band's spins are split.", "Coordinates of k are in the reciprocal axes of the conventional cell.", "The remaining notes are on the crystal's structure and ground state.", "With spin–orbit coupling a gap in r²SCAN+rVV10 is usually too narrow, so it needn't be nearer the real one than the gap without."], "caution": "Some of these results are doubtful; see the notes after them.", "structure": {"cell": {"a": 4.712, "c": 34.627}, "sites": [["Tl", "6c", 0, 0, 0.1506], ["La", "6c", 0, 0, 0.4362], ["I", "6c", 0, 0, 0.2858]], "relaxed_in": "r²SCAN+rVV10", "starting_structure": "a calculated one from the Alexandria database"}, "values": {"r²SCAN_gap_without_the_coupling_eV": 0.47, "r²SCAN_gap_with_the_coupling_eV": 0.37, "valence_top_at": "zone-boundary point k = (0, 0, 1.5)", "conduction_bottom_at": "zone-boundary point k = (0, 0.5, 1)", "valence_spin_splitting_meV": 0, "valence_spin_splitting_coefficient_α_eV_Å": 0, "conduction_spin_splitting_meV": 0, "conduction_spin_splitting_coefficient_α_eV_Å": 0}, "ground_state": {"method": "r²SCAN+rVV10", "program": "dft", "energy_above_hull_meV_per_atom": 0, "magnetic_order": "none"}, "notes_on_the_results": {"notes": ["In so narrow a gap the coupling may have inverted the bands, which this calculation doesn't check.", "Without the coupling, the valence edge at the zone-boundary point k = (0, 0, 1.5) has three levels within 360 meV. With it, the second pair of levels there lies 196 meV lower than the first, and the third 1.01 eV lower. The closest fit to one threefold level has a split-off energy of 874 meV. That doesn't count as a value, since levels so far apart may be unrelated, and fit by chance.", "Without the coupling, the conduction edge isn't a threefold level that lies clear of the other bands, so it gets no split-off energy.", "The remaining notes are on the crystal's structure and ground state.", "In r²SCAN+rVV10, a gap as narrow as this crystal's is often half the real one, or less."]}, "run_times": {"this_property": ["r²SCAN single point, 2 runs (6 atoms): 7 s (49 k-points) and 14 s (242 k-points) on 4 vCPUs (Intel Xeon).", "r²SCAN single point with band energies, 2 runs (6 atoms, 121 k-points): 16 s (bands at 27 k-points) and 26 s (bands at 89 k-points) on 4 vCPUs (Intel Xeon).", "r²SCAN+SOC single point with band energies (6 atoms, 100 k-points, with a search for the band edges over many further k-points): 19 s on 16 vCPUs (Intel Xeon).", "Together these used 9.3 vCPU-minutes."]}}